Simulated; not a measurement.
{"formula": "SrCa2BN3", "space_group": "P4/mmm", "property": "effective masses", "method": {"name": "r²SCAN without spin–orbit coupling or phonons, as the bare bands' conductivity masses, averaged over each edge's carriers at 300 K", "program": "The DFT code and BoltzTraP2 26.3.1"}, "notes": ["A carrier's mass is the harmonic mean over directions.", "The distance to the next band is the least at one k-point, among the states within 0.1 eV of the edge.", "Values are capped at 50 mₑ. A heavier mass is only rough, and the interpolation's noise can make it far too light."], "caution": "Some of these results are doubtful; see the notes after them.", "values": {"electron_mass_mₑ": 0.41, "electron_masses_by_direction_mₑ": {"in the ab plane": 0.48, "along c": 0.31}, "electron_density_of_states_mass_mₑ": 0.4, "effective_density_of_conduction_states_at_300_K_per_cm3": 6.4e+18, "conduction_bottom_at": "Γ", "distance_to_the_next_conduction_band_eV": 0.89, "hole_mass_mₑ": 0.8, "hole_masses_by_direction_mₑ": {"in the ab plane": 0.53, "along c": "over 50"}, "hole_density_of_states_mass_mₑ": 2.7, "effective_density_of_valence_states_at_300_K_per_cm3": 1.1e+20, "valence_top_at": "Z", "distance_to_the_next_valence_band_eV": 0.0}, "structure": {"cell": {"a": 3.679, "c": 8.175}, "sites": [["Sr", "1a", 0, 0, 0], ["Ca", "2h", 0.5, 0.5, 0.2771], ["B", "1b", 0, 0, 0.5], ["N", "1c", 0.5, 0.5, 0], ["N", "2g", 0, 0, 0.3351]], "relaxed_in": "r²SCAN", "starting_structure": "a calculated one, made by putting other elements into a structure from the Materials Project or the Crystallography Open Database and relaxing it with the learned potential PET-OMat"}, "ground_state": {"method": "r²SCAN", "program": "dft", "energy_above_hull_meV_per_atom": 44, "magnetic_order": "none"}, "notes_on_the_results": {"notes": ["Holes, whose edge lies at Z: 0.53 mₑ in the ab plane and 190 along c, with a harmonic mean of 0.80. Their density-of-states mass, with all bands and valleys, is 2.72 mₑ. Two bands meet at the edge.", "The gap of these bands, 0.49 eV, is well under HSE06's with spin–orbit coupling, 0.88, so their edges may be other states than the real ones, or have other shapes.", "The remaining notes are on the crystal's structure and ground state.", "In r²SCAN, a gap as narrow as this crystal's is often half the real one, or less."], "on_the_method": {"known_error": "These bands' gap is far from HSE06's, which our tests don't cover, and a light band's mass can then be off by a factor of two or more."}}, "run_times": {"this_property": ["r²SCAN single point with band energies, 5 runs (7 atoms, 196 k-points): from 6 s (bands at 1 k-point) to 10 s (bands at 210 k-points) on 4 vCPUs (AMD EPYC), summing to 44 s.", "r²SCAN single point with band energies, 2 runs (7 atoms, 196 k-points, bands at 320 k-points): 6 s each on 16 vCPUs (AMD EPYC).", "BoltzTraP2, band interpolation and Boltzmann transport (7 atoms, 3 bands, 419 irreducible k-points): 16 s on 4 vCPUs (AMD EPYC).", "Together these used 7.2 vCPU-minutes."]}}